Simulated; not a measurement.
{"formula": "Li2Tl2PuSe4", "space_group": "C2/m", "property": "altermagnetism and spin splitting", "method": {"name": "r²SCAN+rVV10", "program": "dft", "known_error": "Its classing of a given order agreed with a second analysis for all 137 antiferromagnets in our tests, so it is as sure as the calculated order and structure."}, "notes": ["These values belong to the calculated collinear order, which may well not be the real one, and another order would have others.", "The values leave out spin–orbit coupling.", "The remaining notes are on the crystal's structure and ground state.", "A partly filled 5f shell has several states in r²SCAN, and a calculation can end in one that is up to 0.1 eV per atom above the lowest, with another gap and another ranking of the magnetic orders.", "The moments on plutonium are the spins alone, without the orbital moment, which opposes the spin and is usually as large or larger. The real moments on plutonium, and their order, may be quite different, or they may vanish. With five 5f electrons plutonium's real moment is about 1 μB at most, and with six it is zero, so a larger spin here doesn't mean a larger real moment.", "r²SCAN puts the filled 5f levels of plutonium too high and the empty ones too low, so the real gap may be much wider than r²SCAN's.", "r²SCAN+rVV10 can choose the wrong magnetic order, or give one to a crystal that really has none."], "caution": "The crystal's structure or ground state is in some doubt; see the notes after the results.", "structure": {"cell": {"a": 15.254, "b": 4.227, "c": 7.594, "beta": 111.04}, "sites": [["Li", "4i", 0.3175, 0, 0.0119], ["Tl", "4i", 0.1382, 0, 0.56], ["Pu", "2a", 0, 0, 0], ["Se", "4i", 0.1981, 0, 0.182], ["Se", "4i", 0.4856, 0, 0.2379]], "relaxed_in": "r²SCAN+rVV10", "starting_structure": "a calculated one from the Alexandria database"}, "values": {"is_altermagnet": false, "largest_spin_moment_within_a_sphere_μB": 4.24}, "ground_state": {"method": "r²SCAN+rVV10", "program": "dft", "energy_above_hull_meV_per_atom": 28, "magnetic_order": "antiferromagnetic"}, "notes_on_the_results": {"notes": ["In the calculated order, spins are opposed in all of the Pu–Pu pairs at 4.23 Å. The real crystal's pattern can be another.", "It isn't an altermagnet, since a translation takes one spin's atoms to the other's, which makes the two spins' bands the same at every k-point. None of the orders that were searched is one.", "The remaining notes are on the crystal's structure and ground state.", "In its magnetic order, a distortion strains the crystal by up to 0.3%, which is averaged out in the structure that is given."]}}